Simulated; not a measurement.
{"formula": "Ag2(NO3)Br", "space_group": "Pnma", "property": "Bader charges", "method": {"name": "r²SCAN, with Bader's analysis of the density", "program": "our DFT code", "known_error": "In our tests on over 100 crystals, our DFT code's and VASP's mean charges of an element differed by 0.01 e in the median, and by about 0.3 e at most, in perchlorates, where our DFT code's match a calculation with all the electrons."}, "notes": ["A Bader charge is not an oxidation state: in a salt it's usually smaller, and in an alloy it also counts how the atoms share the space.", "Our own script averages the atoms' charges, and gives any maximum of the density on a bond between two like atoms of a non-metal or metalloid to those atoms.", "The remaining notes are on the crystal's structure and ground state.", "r²SCAN puts Cu's and Ag's filled d levels too high, so such a compound's gap is typically 0.8 to 1.5 eV too narrow, and can close."], "structure": {"cell": {"a": 6.734, "b": 5.08, "c": 13.001}, "sites": [["Ag", "4c", 0.1399, 0.25, 0.2486], ["Ag", "4c", 0.2599, 0.25, 0.9733], ["N", "4c", 0.1456, 0.25, 0.6489], ["Br", "4c", 0.3885, 0.25, 0.4105], ["O", "4c", 0.2882, 0.25, 0.7102], ["O", "8d", 0.0719, 0.0363, 0.6178]], "relaxed_in": "r²SCAN", "starting_structure": "a measured one from the Crystallography Open Database"}, "values": {"mean_charges_e": {"Ag": 0.66, "N": 0.87, "Br": -0.48, "O": -0.57}, "mean_basin_volumes_Å3": {"Ag": 19.2, "N": 5.6, "Br": 28.5, "O": 12.9}}, "ground_state": {"method": "r²SCAN", "program": "our DFT code", "energy_above_hull_meV_per_atom": 0, "magnetic_order": "none"}, "run_times": {"this_property": ["Our DFT code, r²SCAN single point with Bader charges (28 atoms, 80 k-points): 14 s on 16 vCPUs (AMD EPYC)."]}}